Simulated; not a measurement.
{"material": "amorphous SiO₂/largely crystalline HfO₂ with an oxide layer of 75% Y and 25% Gd", "family": "dipole layers between amorphous silica and largely crystalline hafnia", "design": {"dopant": "Y", "codopant": "Gd", "share": 25}, "added_cations_1e14_per_cm2": {"Gd": 1.81, "Y": 5.44}, "method": "Learned potentials made this structure. NEP89 quenched the two films, and PET-MAD relaxed them, and then, with every mass set to 25 u, melted the middle of the stack at 5000 K, held it at 3200 K for 4.5 ps, cooled it to 1400 K in 9 ps and then to 100 K, and relaxed it. r²SCAN in VASP at 420 eV (PAW, Γ point, dipole correction) then relaxed it for up to 12 steps, towards 0.12 eV/Å. Atoms tagged 0 stayed where the potentials put them, and those tagged 2 moved as one body. A threshold shift is the vacuum step of a blank, which is the same stack with a layer of HfO₂, less this stack's. The learned potential is poor for open 4f shells, so it melted Y in place of Gd, and only the DFT relaxation tells the two apart. There Gd is trivalent, with its 4f electrons held in the core, so their levels are left out of the gap. Our DFT code has no PAW file of Eu, Gd or Yb with 4f in the core, so VASP calculated these cells. The undoped ones are our DFT code's.", "check_against_measurements": "This method missed its check: for six elements, differences between mean shifts were 0.32 V off, where 0.25 was allowed and predicting no change gives 0.44. That supports a large change's direction, and not its size. The other quantities are unchecked. Measured with Gd alone, in other stacks: about −0.35 V from a cap of unknown dose, though +0.11 V without the gate's silicon overlayer (Caraveo-Frescas et al., Applied Physics Letters, 2012). Measured with Y alone, in other stacks: −0.14 V for 0.1 nm of its oxide, and −0.22 V for 0.7 nm (Zheng et al., IEEE Transactions on Electron Devices, 2022).", "limits": "There is no silicon channel, gate metal or fixed charge, and the layer was put at the interface by hand. The potentials have no explicit long-range electrostatics. PET-MAD's energies favour large dipoles more than r²SCAN's do, so it probably exaggerates differences between layers. The slab's free faces can set its gap. The melt's height is fixed by an assumed volume for each oxide, which the added thickness mostly repeats.", "note": "This is one small glass. Its step scatters from glass to glass by 0.6 to 1.2 V, depending on the layer, so only the mean of many is a prediction. A state's shares are of its weight inside VASP's PAW spheres, and another division would give other shares.", "zero_of_the_shifts": "The blank only adds HfO₂ to HfO₂, which should shift nothing, yet its vacuum step lies 0.26 ± 0.05 V from that of the stack with no layer, for an unknown cause. So the zero of these shifts is unsure by about that much, and those from the blank were mostly more negative than the measured ones.", "threshold_shift_of_all_cells_V": {"mean": -0.417, "standard_error": 0.066, "cells": 128, "mean_from_the_stack_with_no_layer": -0.152}, "r2SCAN": {"vacuum_step_hafnia_less_silica_eV": -1.725, "slab_gap_eV": 4.397, "highest_filled_state_shares": {"O": 0.9, "Si": 0.0, "Hf": 0.04, "Y": 0.05, "Gd": 0.01}, "lowest_empty_state_shares": {"O": 0.2, "Si": 0.0, "Hf": 0.67, "Y": 0.11, "Gd": 0.02}, "threshold_shift_V": 0.2, "largest_force_left_eV_per_angstrom": 0.279, "dopants": {"Gd": {"effective_coordination_number": 5.47, "oxygen_bond_angstrom": 2.273, "share_of_its_oxygens_on_Si": 0.58, "share_of_its_oxygens_on_Hf": 0.33}, "Y": {"effective_coordination_number": 5.33, "oxygen_bond_angstrom": 2.274, "share_of_its_oxygens_on_Si": 0.43, "share_of_its_oxygens_on_Hf": 0.71}}, "Si_O_Si_bridges": 41, "oxygens_on_one_Si": 14, "O_O_bonds": 0}, "structure_from_the_learned_potentials": {"cell_angstrom": [10.5, 10.5, 29.0], "elements": "O Si Si O O O Si O O O O Si O Si Si O Si Si O O O Si Si O O O O O O O O O Si O O O Si Si O O O Si O O O O Si O Si O Si O O O O Si O O Si Si O O Si Si O O Si O Si O O O Hf O O Hf O O Hf O O O Hf Hf Hf O O Hf O O Hf O O Hf O O O Hf O O O O O O Hf Hf O O O O O O O O O O O Hf Hf O O O O O O Hf Hf O O Hf O O Hf Hf Hf O O O O Hf O Hf Hf Hf O Y O Y O O O O O O Y Y O Gd Gd Y O O Y O", "tags": "11011110011110101111101110110111100101000000001100000110011111001001000012212211222112212211122211111112211121121222122111212212221122222111122111111111111111111111", "positions_angstrom": [[1.389, 2.623, 9.834], [1.548, 7.908, 9.461], [0.545, 3.571, 8.83], [0.408, 2.972, 12.492], [10.343, 4.592, 9.875], [2.562, 4.214, 14.075], [6.026, 0.522, 15.98], [4.433, 6.752, 5.243], [5.133, 9.379, 5.739], [9.511, 8.338, 16.874], [4.817, 5.464, 9.457], [9.837, 5.968, 10.521], [0.558, 9.706, 15.112], [8.955, 9.348, 6.88], [5.383, 8.013, 11.478], [5.259, 4.156, 5.299], [10.081, 0.063, 11.501], [10.496, 8.832, 13.806], [1.314, 8.202, 13.03], [3.874, 7.573, 12.069], [4.808, 2.61, 13.708], [8.358, 6.497, 8.133], [2.607, 8.639, 12.114], [6.746, 4.686, 12.927], [2.928, 2.372, 12.065], [4.256, 7.725, 7.681], [8.731, 6.72, 9.631], [6.403, 6.773, 11.427], [6.817, 6.023, 8.057], [3.166, 9.906, 12.983], [9.01, 1.024, 10.669], [5.126, 8.787, 10.062], [5.732, 10.211, 9.438], [9.848, 2.943, 7.856], [9.446, 10.3, 8.094], [5.926, 9.063, 12.617], [4.066, 5.213, 5.677], [1.392, 2.26, 11.443], [5.896, 3.523, 7.71], [5.955, 1.586, 5.784], [10.474, 4.151, 5.566], [6.244, 3.152, 6.164], [1.408, 8.662, 7.917], [2.59, 8.597, 5.676], [10.284, 9.016, 5.954], [8.441, 7.936, 7.454], [7.237, 5.352, 11.558], [9.839, 9.329, 10.446], [6.064, 0.06, 6.398], [7.864, 3.404, 5.977], [1.165, 8.214, 6.384], [2.559, 4.74, 5.23], [1.379, 4.453, 7.733], [5.342, 0.853, 10.471], [1.059, 0.668, 11.476], [1.242, 4.994, 6.181], [0.971, 6.608, 6.213], [2.518, 6.639, 9.22], [3.211, 2.8, 13.652], [8.824, 10.284, 9.567], [7.313, 9.841, 9.46], [6.998, 4.454, 10.166], [9.262, 3.897, 6.641], [3.867, 6.323, 8.47], [2.21, 8.924, 10.557], [5.434, 0.229, 7.897], [4.122, 8.143, 6.082], [0.518, 7.063, 10.448], [6.134, 4.733, 8.771], [9.126, 5.378, 7.283], [7.634, 10.082, 6.24], [3.843, 5.244, 7.276], [5.714, 0.357, 19.353], [5.656, 7.766, 21.954], [5.654, 10.489, 21.76], [0.56, 2.27, 18.034], [9.155, 7.766, 21.952], [7.407, 5.28, 23.715], [2.47, 5.067, 16.01], [8.642, 8.773, 19.279], [9.158, 10.489, 21.761], [0.405, 2.839, 23.765], [9.155, 3.987, 23.342], [9.308, 4.883, 19.577], [9.3, 10.279, 16.404], [3.904, 5.28, 23.715], [9.153, 2.515, 21.952], [3.957, 7.686, 18.12], [3.904, 8.088, 23.767], [7.405, 2.838, 23.77], [9.182, 0.144, 19.663], [0.491, 1.342, 20.068], [2.446, 6.167, 17.745], [9.157, 9.236, 23.344], [0.406, 8.088, 23.767], [0.406, 0.031, 23.717], [0.382, 9.284, 20.217], [2.266, 5.292, 19.646], [7.487, 4.492, 18.652], [9.384, 6.237, 18.11], [1.826, 3.428, 16.84], [5.92, 2.631, 18.631], [5.518, 8.893, 18.824], [0.404, 5.281, 23.715], [2.156, 3.986, 23.342], [0.025, 8.03, 18.708], [3.767, 6.647, 20.102], [5.377, 6.192, 18.161], [7.405, 0.029, 23.717], [3.912, 0.864, 20.026], [8.878, 5.618, 11.795], [9.157, 5.24, 21.758], [8.116, 4.126, 15.972], [2.156, 10.489, 21.76], [5.656, 5.24, 21.759], [5.656, 2.515, 21.955], [7.349, 6.295, 20.171], [5.656, 3.987, 23.342], [7.405, 6.651, 22.241], [0.539, 5.235, 15.368], [0.734, 4.034, 19.211], [0.444, 6.467, 20.07], [2.156, 2.514, 21.952], [0.0, 10.479, 18.005], [3.905, 2.839, 23.768], [3.905, 1.4, 22.243], [7.702, 2.791, 17.505], [7.406, 8.088, 23.769], [2.154, 5.24, 21.759], [2.156, 9.236, 23.343], [9.994, 1.848, 16.248], [4.344, 4.252, 16.171], [0.404, 6.65, 22.241], [5.656, 9.236, 23.344], [0.404, 1.4, 22.242], [2.155, 7.766, 21.951], [3.905, 0.03, 23.718], [7.997, 0.65, 17.809], [3.788, 4.012, 19.37], [1.985, 10.429, 19.635], [9.742, 10.062, 12.988], [7.404, 1.4, 22.243], [3.905, 6.651, 22.241], [5.723, 4.873, 19.587], [7.223, 9.894, 15.753], [6.17, 4.067, 14.849], [9.22, 2.812, 18.824], [5.919, 8.311, 14.778], [2.4, 1.727, 14.62], [2.214, 8.742, 18.492], [4.008, 8.219, 16.107], [5.059, 0.527, 17.306], [7.403, 0.996, 20.221], [5.005, 0.036, 14.8], [0.414, 3.16, 14.627], [2.773, 10.106, 15.238], [2.272, 1.153, 17.984], [4.923, 0.667, 12.499], [9.131, 6.291, 15.748], [3.943, 2.594, 17.649], [6.581, 2.027, 15.819], [9.414, 7.748, 14.172], [7.282, 7.391, 18.228], [6.987, 6.884, 15.917]]}, "structure_after_r2SCAN": {"cell_angstrom": [10.5, 10.5, 29.0], "elements": "O Si Si O O O Si O O O O Si O Si Si O Si Si O O O Si Si O O O O O O O O O Si O O O Si Si O O O Si O O O O Si O Si O Si O O O O Si O O Si Si O O Si Si O O Si O Si O O O Hf O O Hf O O Hf O O O Hf Hf Hf O O Hf O O Hf O O Hf O O O Hf O O O O O O Hf Hf O O O O O O O O O O O Hf Hf O O O O O O Hf Hf O O Hf O O Hf Hf Hf O O O O Hf O Hf Hf Hf O Y O Y O O O O O O Y Y O Gd Gd Y O O Y O", "tags": "11011110011110101111101110110111100101000000001100000110011111001001000012212211222112212211122211111112211121121222122111212212221122222111122111111111111111111111", "positions_angstrom": [[1.489, 2.664, 9.767], [1.584, 7.932, 9.448], [0.545, 3.571, 8.83], [0.565, 3.021, 12.398], [10.375, 4.601, 9.882], [2.735, 4.334, 13.938], [6.168, 0.578, 15.813], [4.433, 6.752, 5.243], [5.133, 9.379, 5.739], [9.625, 8.424, 16.748], [4.821, 5.465, 9.457], [9.888, 5.992, 10.511], [0.788, 9.745, 15.048], [8.955, 9.348, 6.88], [5.447, 8.06, 11.378], [5.259, 4.156, 5.299], [10.21, 0.171, 11.456], [10.657, 8.959, 13.724], [1.369, 8.225, 12.909], [3.963, 7.616, 12.014], [4.99, 2.73, 13.605], [8.358, 6.497, 8.133], [2.695, 8.686, 12.068], [6.784, 4.863, 12.903], [3.08, 2.439, 11.985], [4.256, 7.725, 7.681], [8.759, 6.712, 9.623], [6.477, 6.838, 11.281], [6.817, 6.023, 8.057], [3.226, 9.938, 12.962], [9.145, 1.118, 10.602], [5.134, 8.844, 9.987], [5.78, 10.257, 9.413], [9.848, 2.943, 7.856], [9.446, 10.3, 8.094], [6.028, 9.13, 12.465], [4.066, 5.213, 5.677], [1.549, 2.302, 11.36], [5.896, 3.523, 7.71], [5.955, 1.586, 5.784], [10.474, 4.151, 5.566], [6.244, 3.152, 6.164], [1.408, 8.662, 7.917], [2.59, 8.597, 5.676], [10.284, 9.016, 5.954], [8.441, 7.936, 7.454], [7.286, 5.424, 11.497], [9.887, 9.386, 10.485], [6.064, 0.06, 6.398], [7.864, 3.404, 5.977], [1.165, 8.214, 6.384], [2.559, 4.74, 5.23], [1.379, 4.453, 7.733], [5.414, 0.952, 10.38], [1.211, 0.714, 11.375], [1.242, 4.994, 6.181], [0.971, 6.608, 6.213], [2.524, 6.636, 9.223], [3.4, 2.92, 13.558], [8.872, 10.324, 9.582], [7.358, 9.883, 9.512], [7.025, 4.464, 10.155], [9.262, 3.897, 6.641], [3.867, 6.323, 8.47], [2.286, 8.955, 10.508], [5.434, 0.229, 7.897], [4.122, 8.143, 6.082], [0.538, 7.109, 10.427], [6.134, 4.733, 8.771], [9.126, 5.378, 7.283], [7.634, 10.082, 6.24], [3.843, 5.244, 7.276], [5.883, 0.521, 19.146], [5.858, 7.927, 21.718], [5.856, 10.651, 21.525], [0.736, 2.37, 17.8], [9.357, 7.927, 21.717], [7.609, 5.441, 23.48], [2.62, 5.216, 15.838], [8.871, 8.895, 19.133], [9.36, 10.65, 21.525], [0.606, 3.0, 23.53], [9.357, 4.148, 23.106], [9.475, 4.952, 19.38], [9.469, 10.357, 16.201], [4.106, 5.442, 23.48], [9.355, 2.676, 21.717], [4.165, 7.825, 17.904], [4.106, 8.25, 23.532], [7.607, 2.999, 23.535], [9.379, 0.262, 19.455], [0.706, 1.465, 19.831], [2.614, 6.298, 17.578], [9.358, 9.397, 23.108], [0.608, 8.249, 23.531], [0.608, 0.192, 23.482], [0.606, 9.408, 20.012], [2.443, 5.392, 19.427], [7.551, 4.38, 18.811], [9.484, 6.293, 17.95], [1.954, 3.575, 16.666], [6.047, 2.418, 18.348], [5.687, 9.036, 18.588], [0.606, 5.442, 23.48], [2.358, 4.147, 23.106], [0.21, 8.149, 18.538], [4.063, 6.704, 19.878], [5.614, 6.396, 17.861], [7.607, 0.19, 23.482], [4.062, 1.014, 19.798], [8.926, 5.65, 11.783], [9.359, 5.401, 21.522], [8.21, 4.219, 15.977], [2.358, 10.65, 21.525], [5.858, 5.401, 21.524], [5.858, 2.676, 21.719], [7.456, 6.575, 19.924], [5.858, 4.148, 23.107], [7.607, 6.812, 22.006], [0.715, 5.356, 15.19], [0.926, 4.146, 19.04], [0.661, 6.603, 19.855], [2.358, 2.676, 21.717], [0.164, 10.568, 17.801], [4.107, 3.0, 23.532], [4.107, 1.561, 22.008], [7.818, 2.821, 17.417], [7.608, 8.249, 23.534], [2.356, 5.401, 21.523], [2.358, 9.397, 23.107], [10.192, 1.901, 16.037], [4.464, 4.378, 16.043], [0.606, 6.811, 22.005], [5.858, 9.398, 23.108], [0.606, 1.561, 22.007], [2.357, 7.928, 21.715], [4.107, 0.191, 23.483], [8.199, 0.72, 17.63], [4.02, 4.172, 19.139], [2.179, 10.553, 19.405], [9.926, 10.265, 12.988], [7.606, 1.562, 22.008], [4.107, 6.812, 22.006], [5.839, 5.257, 19.441], [7.378, 9.95, 15.636], [6.308, 4.178, 14.798], [9.444, 2.922, 18.57], [6.061, 8.38, 14.572], [2.632, 1.847, 14.552], [2.416, 8.876, 18.263], [4.168, 8.264, 15.918], [5.091, 0.524, 17.055], [7.609, 1.128, 20.004], [5.181, 0.079, 14.618], [0.601, 3.256, 14.502], [2.979, 10.257, 15.323], [2.429, 1.212, 17.691], [4.954, 0.757, 12.405], [9.269, 6.375, 15.583], [4.086, 2.683, 17.454], [6.746, 2.078, 15.682], [9.499, 7.955, 14.081], [7.474, 7.679, 17.966], [7.125, 6.963, 15.702]]}, "run_times": ["melt and quench of 2 cells with the learned potential PET-MAD, 64 runs (164 atoms): 2,762 to 4,802 s each on 4 vCPUs (AMD EPYC, Intel Xeon).", "r²SCAN relaxation in VASP, 128 runs (164 atoms): 996 to 7,577 s each on 16 vCPUs (AMD EPYC, Intel Xeon).", "HSE06 single point in VASP, 4 runs (164 atoms): 1,537 to 2,194 s each on 16 vCPUs (AMD EPYC, Intel Xeon)."]}